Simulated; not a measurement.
{"formula": "BaZnOSe", "space_group": "P3m1", "property": "lattice thermal conductivity", "of": {"temperature_K": 600}, "method": {"name": "the phonons' Boltzmann equation with three-phonon, four-phonon and isotope scattering, and wave-like tunnelling between branches, on forces from r²SCAN", "program": "The DFT code, phono3py 4.13 and FourPhonon 1.3, with our own scripts for the force constants", "known_error": "In our tests near 300 K, some in PBEsol, crystals that were too anharmonic for this method or had imaginary modes came out at 0.3 to 4 times the measured value."}, "notes": ["The crystal is taken as perfectly ordered, and any mixing of its elements on one kind of site, as in a solid solution, would usually lower the conductivity, and greatly if their masses differ widely.", "Wavevectors q are in the reciprocal axes of the conventional cell.", "The remaining notes are on the crystal's structure and ground state.", "The gap of an oxide of Zn, Cd, In or tetravalent Sn in r²SCAN is often half the real one."], "caution": "Some of these results are doubtful; see the notes after them.", "values": {"conductivity_W_per_m_K": null}, "structure": {"cell": {"a": 4.149, "c": 6.158}, "sites": [["Ba", "1a", 0, 0, 0], ["Zn", "1b", "1/3", "2/3", 0.442], ["O", "1b", "1/3", "2/3", 0.1351], ["Se", "1c", "2/3", "1/3", 0.5842]], "relaxed_in": "r²SCAN", "starting_structure": "a calculated one from the Alexandria database"}, "ground_state": {"method": "r²SCAN", "program": "dft", "energy_above_hull_meV_per_atom": 63, "magnetic_order": "none"}, "notes_on_the_results": {"notes": ["The conductivity isn't settled, since in displacements as large as thermal motion's at 600 K the cubic forces are 32.6% of the harmonic ones, and we trust force constants of the lattice at rest only up to 30%. Its phonons' widths are on average 6.8% of their frequencies. The fitted force constants give no imaginary phonon.", "The solution itself came to 1.62 W/(m K), as a mean over directions. That and the figures below may be far off, and count as no values. In our tests, crystals that were too anharmonic mostly came out at 0.4 to 0.9 times their measured conductivities, but CuI at 4 times. The force constants were fitted to the forces in 150 randomly displaced supercells, with Born charges found by perturbation theory with r²SCAN.", "By direction, the solution came to 1.76 W/(m K) in the plane of a and b, and 1.35 along c.", "The heat capacity is 1.76 MJ/(m³ K). In displacements as large as classical thermal motion's, the cubic forces are 33% of the harmonic ones. The strongest bonds set that figure, which says little of a loosely held atom. Over all the modes, most of which carry little heat, the phonons' widths are on average 6.8% of their frequencies. Four-phonon collisions make 17% of the scattering of those that carry the heat.", "Half of the heat is carried by phonons below 47 cm⁻¹, and nine tenths below 129, in a spectrum that reaches 591 and whose widest gap runs from 369 to 500. Half is carried by free paths of over 6.5 nm, in modes that hold 2.7% of the heat capacity. Half is carried by phonons that are faster than 2.0 km/s, and half by those that live longer than 3.0 ps. These medians follow whichever modes still carry the heat, so more scattering can raise them.", "By frequency, in steps of 50 cm⁻¹ from zero, the shares of the heat are 53, 31, 9, 1, 0, 0 and 3%, with 3% above 350. By branch, counted from the lowest at each wavevector, the first 6 carry 25, 29, 21, 5, 7 and 6%, and the other 6 together 8%.", "These are the 8 modes with the largest shares of the heat on this mesh of 3,757 wavevectors, each with its number of equivalent wavevectors, its frequency, speed and lifetime, and their joint share: branch 2 at q = (0, 1/17, 1/13), ×6, 12 cm⁻¹, 2.1 km/s, 95 ps, 3.3%; branch 3 at q = (0, 0, 1/13), ×2, 16 cm⁻¹, 3.7 km/s, 62 ps, 2.2%; branch 2 at q = (1/17, 0, 0), ×6, 11 cm⁻¹, 2.4 km/s, 37 ps, 2.2%; branch 3 at q = (1/17, 0, 1/13), ×6, 26 cm⁻¹, 3.7 km/s, 16 ps, 1.8%; branch 1 at q = (1/17, 0, 0), ×6, 11 cm⁻¹, 2.3 km/s, 32 ps, 1.7%; branch 1 at q = (0, 1/17, 1/13), ×6, 10 cm⁻¹, 1.5 km/s, 88 ps, 1.6%; branch 3 at q = (1/17, 0, 0), ×6, 24 cm⁻¹, 4.6 km/s, 6.9 ps, 1.4%; branch 1 at q = (1/17, 1/17, 1/13), ×12, 17 cm⁻¹, 2.2 km/s, 21 ps, 1.3%. The modes nearest Γ also stand for the longer waves that the mesh misses, so their shares, and those of the lowest frequencies, depend on the mesh. The four-phonon rates are sampled at random, so the lifetime and share of a mode that is scattered mostly that way can be far off.", "It would be 23% higher without four-phonon scattering, the same with one isotope of each element, and 2% lower by relaxation times, which treat every collision as resisting the flow. Tunnelling between modes gives 12% of it, or 0.19 W/(m K), which is left out of the shares of the heat above. Our own correction for the longest sound waves, which phono3py's mesh samples poorly, gives 7% of the conductivity. In grains of 100 nm, whose walls scatter every phonon, it is 1.37 W/(m K), or 85% as much. That includes 0.18 W/(m K) of tunnelling, which was calculated again with the walls' scattering added to the modes' widths. Of the heat in those grains, tunnelling aside, half is carried below 55 cm⁻¹ and nine tenths below 138, and the lowest three branches carry 71%. With tunnelling, the conductivity within such a grain is 1.56 W/(m K) along a, 1.56 along b and 0.98 along c. Tunnelling isn't calculated again for the mean values without four-phonon scattering and with one isotope of each element, but is held at 0.19 W/(m K).", "By the fitted force constants, the lowest optical mode at Γ is 75 cm⁻¹, moving the atoms mostly perpendicular to c, with 47% of its kinetic energy on Ba, 27% on Se and 24% on Zn; and the lowest mode of the waves that double the cell, at L, is 43 cm⁻¹, moving the atoms mostly along c, with 71% of its kinetic energy on Ba, 14% on Se and 12% on Zn. A mode can be low because its atoms are heavy, so these shares needn't show which atom is held most loosely.", "At 600 K its phonons are strongly damped. Heat then also shifts their frequencies, which is left out, and can change the value by a third or more.", "A separate calculation of its harmonic spectrum, by frozen waves, found no imaginary mode at its own wavevectors.", "The remaining notes are on the crystal's structure and ground state.", "Another structure of this formula, one from OQMD in space group P6_3mc, lies 25 meV per atom below the crystal."]}, "run_times": {"this_property": ["Drawing of randomly displaced supercells: 1 s on 4 vCPUs (AMD EPYC).", "r²SCAN single point, 150 runs: from 7 s (16 atoms, 2×2×2 k-mesh) to 33 s (32 atoms, 2×2×2 k-mesh) on 4 vCPUs (Intel Xeon), summing to 40 min.", "r²SCAN single point, 4 runs (32 atoms, 12 k-points): 7 to 13 s each on 16 vCPUs, summing to 38 s.", "r²SCAN DFPT permittivity and Born charges with their ground state (4 atoms, 240 k-points, further k-points of its own for the field's response): 52 s on 4 vCPUs (Intel Xeon).", "phono3py and FourPhonon, phonon Boltzmann transport with three-phonon scattering and randomly sampled four-phonon processes, after a fit of force constants to given forces (4 atoms, 3,757 three-phonon q-points): 3.1 min on 16 vCPUs (AMD EPYC).", "Together these used 3.7 vCPU-hours."]}}